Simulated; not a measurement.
{"formula": "PdS2", "space_group": "Pbca", "property": "point defect", "of": {"defect": "Se on S's site"}, "method": {"name": "HSE06 supercell at one k-point, with the atoms held where r²SCAN+rVV10 left them after a search in PBEsol, and corrected for its size", "program": "VASP 6.6.1, with our DFT code for the band gap and the permittivities, and pydefect 0.10.1 for the correction", "known_error": "This sort of defect wasn't checked systematically, but donors' levels deeper than 0.1 eV were 0.3 eV from measured ones on average, and anion vacancies' 0.5 eV; those tests had no host whose gap r²SCAN closes."}, "notes": ["VASP then ran HSE06 on one of the defect's structures and on the perfect cell, with the atoms held. Those are the states that were stable in r²SCAN or might become so, and the hybrid hasn't tested any other charge. The valence-band top is the perfect cell's highest level, moved by r²SCAN's step from its k-point to the true top, and the gap of 0.9 eV is HSE06's by our DFT code.", "An electron that might trap itself beside it wasn't sought. Only the nearest neighbours are listed, so longer bonds may be left out."], "caution": "Some of these results are doubtful; see the notes after them.", "structure": {"cell": {"a": 5.479, "b": 5.562, "c": 7.511}, "sites": [["Pd", "4a", 0, 0, 0], ["S", "8c", 0.1049, 0.1104, 0.4175]], "relaxed_in": "r²SCAN+rVV10", "starting_structure": "a measured one from the Crystallography Open Database"}, "values": {"host_band_gap_eV": 0.86, "stable_charges": [0], "transition_levels": []}, "ground_state": {"method": "r²SCAN+rVV10", "program": "our DFT code", "energy_above_hull_meV_per_atom": 0, "magnetic_order": "none"}, "notes_on_the_results": {"notes": ["Charges from +2 to −2 were calculated, in a supercell of 48 atoms whose images lie 10.8 Å apart. There, at one mean-value k-point, away from Γ, VASP relaxed 14 defect structures with PBEsol, and then, with r²SCAN+rVV10, the best at each charge that the defect held. A relaxation stops, often at its first step in the second functional, once it is predicted to gain under 4 meV more in the first or 8 meV in the second, and that gain is counted. One that runs out of steps may have up to 50 meV left. The size correction (after Kumagai and Oba) uses a static permittivity of 6.8 to 16.5 by axis. That permittivity may not be converged.", "The defect is neutral at every Fermi level, with no level found in the gap. No positive state was found to be stable in the gap. No negative state was found to be stable in the gap.", "Counting from the valence-band top, the study from r²SCAN+rVV10's energies, in the same gap, has no level in the gap.", "At a charge of 0, it has 1 S at 2.23 Å and 2 Pd at 2.41 to 2.45 Å, where S had 1 S at 2.09 Å and 2 Pd at 2.33 Å.", "The remaining notes are on the crystal's structure and ground state.", "Learned potentials relaxed some other structures of this formula and put them higher, and DFT didn't calculate them, so one may still be lower.", "In r²SCAN+rVV10, a gap as narrow as this crystal's is often half the real one, or less."]}, "run_times": {"this_property": ["Our DFT code, r²SCAN single point, 2 runs (12 atoms): 6 s (36 k-points) and 14 s (200 k-points) on 4 vCPUs (Intel Xeon).", "Our DFT code, r²SCAN single point with band energies, 3 runs (12 atoms, 96 k-points): from 10 s (bands at 4 k-points) to 24 s (bands at 117 k-points) on 4 vCPUs (Intel Xeon 6975P-C), summing to 47 s.", "Our DFT code, r²SCAN single point with band energies (12 atoms, 96 k-points, bands at 16 k-points): 3 s on one H100 GPU.", "Our DFT code, HSE06 single point with band energies (12 atoms, 64 k-points, bands at 4 k-points): 50 s on 16 vCPUs (AMD EPYC).", "Our DFT code, HSE06 single point (12 atoms, 64 k-points): 26 s on 16 vCPUs (AMD EPYC).", "Our DFT code, r²SCAN DFPT Γ-point phonons, permittivity and Born charges with their ground state (12 atoms, 96 k-points, further k-points of its own for the field's response): 5 s on one H100 GPU.", "pydefect, finite-size charge corrections, 14 runs: 2 s each on 4 vCPUs (Intel Xeon), summing to 28 s.", "Its runs, timed or not, include those on the perfect crystal, and the semilocal search for the defect's structures."]}}